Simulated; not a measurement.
{"step": "MoCl5* + SiH3* → MoCl4* + SiH3Cl*", "face": "hexagonal MoSi₂(10-11)", "about": "Part of a network of reactions for the thermal atomic layer deposition of MoSi2 on itself. The slab was cut from the crystal at rev-vdW-DF2's lattice (a = 4.612, c = 6.600 Å), and is 6.8 Å thick, with its lowest 45% of atoms held and Si outermost. In rev-vdW-DF2 it had the lowest surface energy, by only 0.7%, of 24 endings of 6 low-index faces that aren't polar, each in its smallest cell, at chemical potentials midway between those of the film's equilibria with its two neighbouring solids. In rev-vdW-DF2's tests of this slab with Cl, CO and an adatom, a finer k-mesh than the energies' moved an energy of adsorption by up to 0.02 eV (1.5%), a wider cell (where the site was the same) by 0.02 eV (1.3%), and more held layers by 0.03 eV (2.0%), where the percentages are of those energies' mean size. The solid MoSi2 of a cycle's reactions is the usual form, against which this one's static energy is +0.028 eV an atom in rev-vdW-DF2. The film is taken to be this form of the crystal, though it may grow in another, or be amorphous.", "method": "Plane-wave PAW DFT in our DFT code. rev-vdW-DF2 made the structures and vibrations, from starts that learned potentials proposed, and r²SCAN+rVV10, optB88-vdW and RPBE are single points on those structures. optB88-vdW is close kin to rev-vdW-DF2, so their agreement shows little, and RPBE has no dispersion, so it binds large fragments too weakly. A star marks what is adsorbed. Each fragment is alone in its cell on a clean face, where a film that grows is crowded and rough. Energies are electronic, with no zero-point energy unless they say so. The slab is Mo18Si42, with its lowest 27 atoms held, in a cell of 1.07 nm² by 25 Å, with a dipole correction. Its k-mesh is 2×2 shifted for structures and 3×3 for energies, which are extrapolated from a Gaussian smearing of 0.2 eV. Each energy had a search for lower electronic states. rev-vdW-DF2's also tested for a magnet, and the other methods have spin only where it found one. Wavenumbers are with the slab held still, so by the reduced mass the stretch of a bond to one of its atoms is too low, by up to about half where that atom is much the lighter. Reactants and products are each at their lowest found, and apart, from runs that aren't among those timed here. For a metal complex that any cycle doses, a whole silane, H2, O2, O3 and N2O, that is only among the forms in which it lands from the gas. Atoms count as bonded within 1.22 times the sum of their covalent radii plus 0.1 Å, and hollows of different stacking aren't told apart.", "search": "The learned potential PET-MAD began 36 scans and 80 guesses with the bonds half made, and refined the lowest, which it also tried at 24 other places. Another learned potential climbed from 32 copies of the lowest tops. DFT tried 2 of the lowest paths, and a lower one may exist. Moves between sites and conformers are taken to be faster than the step. One calculator jumped between all these structures, which is the likely cause of any warning on its trajectory's energy.", "known_errors": ["Against 15 barriers of small molecules on Ru, Rh, Ir and NiAl, derived from measurements (three are those of functionals that match molecular beams, one of them RPBE), the mean absolute error was 0.41 eV (46% of the mean size) in rev-vdW-DF2, 0.50 (55%) in r²SCAN+rVV10, 0.35 (39%) in optB88-vdW and 0.16 (18%) in RPBE. On average rev-vdW-DF2 put the 7 from the gas 0.56 eV (77%) too low, the 5 splittings on the surface 0.29 eV (31%) too low and the 3 recombinations 0.28 eV (22%) too high. In rev-vdW-DF2, 29 differences between them of over 0.2 eV (0.87 on average) were 58% off, and 86% had the right sign. So rev-vdW-DF2 missed our pass mark (0.2 eV and 25%, with differences under 50% off and 85% right in sign). RPBE met it. Trends between faces are barely tested. No measured case had a halogen, a precursor or a large ligand, or was on Mo or a silicide.", "In all 26 whole reactions that were checked against tabulated enthalpies (of metal halides, carbonyls and RuO₄), all four methods put the way from the gaseous precursor to the film too far uphill, by a mean 1.6 to 1.9 eV a molecule (47% to 57% of the mean size). Their spread doesn't show this error, and how it's shared among the steps is unknown.", "A random 162 steps were searched again on PET-MAD alone, about three times as hard and from another seed. In rev-vdW-DF2 its top was over 0.1 eV lower (about 14% of a typical barrier) in 24, and that much higher in 11. Only 10 of the lower ones were converged saddles that lead to the products, and those were at most 0.5 eV lower.", "As a test of the program alone, VASP made r²SCAN+rVV10 single points on the same structures for 1099 steps of smaller fragments without spin. Its barriers differed from our DFT code's by a mean 0.004 eV (0.6% of their mean size), and by at most 0.03."], "outcome": "On the lowest proposed path DFT couldn't converge this step's saddle, so the barrier is only an estimate, which may be too high or too low. The top is no stationary point: DFT relaxed it with its reacting coordinates held where PET-MAD's path was highest, and with springs on any other bond within the adsorbate that was about to part. ", "reaction_energy_eV": {"rev-vdW-DF2": 0.42, "r²SCAN+rVV10": 0.74, "optB88-vdW": 0.3, "RPBE": -0.1, "range": "0.84 eV, 215% of their mean size (0.44 eV without RPBE)", "signs": "differ, but only by RPBE's"}, "in_rev-vdW-DF2": {"apart": {"MoCl5*": "Mo to 2 Mo and 2 Si; Cl to 1 Si (×3); Cl to 1 Mo and 1 Si", "SiH3*": "Si to 1 Mo and 1 Si; H to 1 Mo", "MoCl4*": "Mo to 1 Mo and 3 Si; Cl to 1 Si; Cl to 1 Mo and 1 Si", "SiH3Cl*": "no bond to the slab"}, "at_the_top": {"bonds_to_the_slab_Å": {"Mo1–Si(s)": [2.42, 2.54], "Mo1–Mo(s)": [3.14, 3.19], "Cl2–Si(s)": [2.2], "Cl3–Si(s)": [2.26], "Cl4–Si(s)": [2.5], "Cl5–Si(s)": [2.44], "Cl5–Mo(s)": [2.54], "Si7–Mo(s)": [2.55], "Si7–Si(s)": [2.6], "H8–Mo(s)": [1.8]}, "own_bonds_Å": {"Mo1–Cl2": 2.6, "Mo1–Cl4": 2.45, "Mo1–Cl5": 2.49, "Mo1–Cl6": 2.37, "Cl3–Si7": 2.42, "Si7–H8": 1.75, "Si7–H9": 1.49, "Si7–H10": 1.5}, "bader_charge_e": -1.79, "bader_charges_e": {"Mo1": 1.03, "Cl2": -0.67, "Cl3": -0.68, "Cl4": -0.54, "Cl5": -0.59, "Cl6": -0.51, "Si7": 1.85}, "work_function_eV": {"clean": 5.07, "with_it": 5.42}, "d_band_centre_of_the_bonded_atoms_when_clean_eV": -0.16, "moment_of_the_cell_μB": 1.03, "largest_move_of_a_slab_atom_Å": 0.9, "wavenumbers_cm-1": "52i 61 67 81 86 96 112 121 135 152 162 177 185 188 196 223 233 278 284 288 328 434 543 616 720 910 996 1547 2094 2143", "structure_Å": "Mo1 0.00 0.00 1.20; Cl2 -1.57 -2.05 1.53; Cl3 2.10 -2.27 1.88; Cl4 1.32 1.94 1.91; Cl5 -2.25 1.07 1.15; Cl6 -0.16 -0.25 3.55; Si7 2.66 -4.59 1.46; H8 3.13 -6.01 0.56; H9 1.47 -4.95 2.28; H10 3.86 -4.67 2.36; Mo(s) -0.04 -1.16 -1.71; Mo(s) -1.35 1.70 -1.14; Si(s) 1.15 1.30 -0.49; Si(s) 1.86 -1.16 -0.07; Si(s) -2.13 -2.40 -0.57; Si(s) -4.31 0.14 0.24; Mo(s) 2.78 -5.20 -1.01; Si(s) 4.16 -3.21 -0.15"}}, "notes": ["SiH3Cl* is taken as it lands from the gas, with no full bond from its Si to the slab. A form with one may be much lower, and may be the one in which it lands on another face."], "notes_on_the_results": {"doubts": ["MoCl5* moves an atom of the slab by 0.99 Å, so it doesn't simply lie on the face as that was cut.", "MoCl4* moves an atom of the slab by 0.96 Å, so it doesn't simply lie on the face as that was cut.", "The top moves an atom of the slab by 0.9 Å, so it doesn't simply lie on the face as that was cut."]}, "run_times": ["a search for a fragment's poses with the learned potential PET-MAD (66 atoms): 1,134 s on 16 vCPUs (Intel Xeon).", "a search for a step's saddles with the learned potential PET-MAD (70 atoms): 3,231 s on 16 vCPUs (Intel Xeon).", "rev-vdW-DF2 search for a saddle and its ends in our DFT code, with the learned potential PET-MAD choosing the steps, 2 runs (70 atoms): 510 to 1,903 s each on 16 vCPUs (AMD EPYC).", "rev-vdW-DF2 relaxation of a slab in our DFT code (60 atoms): 35 s on 16 vCPUs (Intel Xeon).", "rev-vdW-DF2 single point on a slab in our DFT code, with a search for lower electronic states, 3 runs (60 to 70 atoms): 21 to 339 s each on 16 vCPUs (AMD EPYC, Intel Xeon).", "r²SCAN+rVV10 single point on a slab in our DFT code, with a search for lower electronic states, 2 runs (60 to 70 atoms): 94 to 354 s each on 16 vCPUs (AMD EPYC, Intel Xeon).", "optB88-vdW single point on a slab in our DFT code, with a search for lower electronic states, 2 runs (60 to 70 atoms): 38 to 123 s each on 16 vCPUs (AMD EPYC, Intel Xeon).", "RPBE single point on a slab in our DFT code, with a search for lower electronic states, 2 runs (60 to 70 atoms): 33 to 435 s each on 16 vCPUs (Intel Xeon).", "searches for saddles and their ends with a learned potential, and not DFT (70 atoms): 29 s on one shared H100.", "rev-vdW-DF2 force constants of an adsorbate by finite differences in our DFT code, 2 runs (70 atoms): 447 to 1,293 s each on 16 vCPUs (AMD EPYC, Intel Xeon)."]}